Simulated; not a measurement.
{"formula": "Zr3PtN", "space_group": "Cmcm", "property": "electric field gradients and quadrupole couplings", "method": {"name": "r²SCAN", "program": "dft", "known_error": "In our tests on 74 crystals, 83 quadrupole couplings of various elements lay typically 10% from the measured ones, and within 25% four times in five, though small ones can be far off."}, "notes": ["The gradients are for atoms at rest. Vzz is the tensor's principal value of largest size. A coupling is the size of eQVzz/h, for the isotope's tabulated quadrupole moment Q (Stone, IAEA, INDC(NDS)-0833, 2021). A site's number counts its element's sites in the structure's order.", "Spin–orbit coupling is left out, which can move the gradients at and beside Pt. In our tests it moved some heavy elements' by next to nothing, and Bi's in Bi₂Se₃ by over half."], "caution": "Some of these results are doubtful; see the notes after them.", "values": {"sites": {"Zr1": {"Vzz_1e21_V_per_m2": 5.99, "asymmetry": 0.42, "isotope": "91Zr", "quadrupole_coupling_size_MHz": 25.5, "highest_NQR_line_MHz": 7.41}, "Zr2": {"Vzz_1e21_V_per_m2": 4.78, "asymmetry": 0.15, "isotope": "91Zr", "quadrupole_coupling_size_MHz": 20.3, "highest_NQR_line_MHz": 6.07}, "Pt": {"Vzz_1e21_V_per_m2": null}, "N": {"Vzz_1e21_V_per_m2": -0.5, "asymmetry": 0.28, "Vzz_axis": "at 48° to its shortest bond (to Zr)", "isotope": "14N", "quadrupole_coupling_size_MHz": 0.246, "highest_NQR_line_MHz": 0.201}}}, "structure": {"cell": {"a": 3.365, "b": 11.409, "c": 8.923}, "sites": [["Zr", "4c", 0, 0.0546, 0.25], ["Zr", "8f", 0, 0.371, 0.0553], ["Pt", "4c", 0, 0.7501, 0.25], ["N", "4a", 0, 0, 0]], "relaxed_in": "r²SCAN", "starting_structure": "a calculated one from the Alexandria database"}, "ground_state": {"method": "r²SCAN", "program": "dft", "energy_above_hull_meV_per_atom": 0, "magnetic_order": "none"}, "notes_on_the_results": {"notes": ["In 10²¹ V/m², Vzz comes out as +30.0 (asymmetry 0.68) at Pt. That isn't given as a value, since it's what is left of large parts that cancel, on which our codes have disagreed.", "By Löwdin's projections, N's p orbital along the axis of Vzz holds 1.42 electrons, and the two across it 1.40 each on average. These counts move charge from anions to cations, so they compare only between sites with like neighbours, and to about 0.03 electron. In our tests an imbalance of under 0.2 electron followed the gradient poorly.", "At Zr1 and Zr2, a coarser mesh of k-points may change the gradient by up to a quarter, or by 0.04 × 10²¹ V/m² where it is small."]}, "run_times": {"this_property": ["r²SCAN single point with electric field gradients, 2 runs (10 atoms): 15 s (1,176 k-points) and 21 s (2,304 k-points) on 16 vCPUs (AMD EPYC).", "r²SCAN single point (10 atoms, 576 k-points): 33 s on 4 vCPUs (AMD EPYC).", "Together these used 12 vCPU-minutes."]}}